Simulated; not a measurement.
{"formula": "K2Cu2PdCl6", "space_group": "C2/m", "property": "Bader charges", "method": {"name": "r²SCAN+rVV10, with Bader's analysis of the density", "program": "our DFT code", "known_error": "In our tests on over 100 crystals, our DFT code's and VASP's mean charges of an element differed by 0.01 e in the median, and by about 0.3 e at most, in perchlorates, where our DFT code's match a calculation with all the electrons."}, "notes": ["Sites are numbered by element in the order of the structure's list, and are given only where an element's atoms differ by 0.05 e or more.", "A Bader charge is not an oxidation state: in a salt it's usually smaller, and in an alloy it also counts how the atoms share the space.", "Our own script averages the atoms' charges, and gives any maximum of the density on a bond between two like atoms of a non-metal or metalloid to those atoms.", "The remaining notes are on the crystal's structure and ground state.", "r²SCAN binds monovalent Cu in halides too weakly against divalent Cu and the metal, by 0.3 to 0.5 eV for each Cu atom in our tests against measurement. So it makes the real CuCl, CuBr and CuI unstable, and halides with less Cu too stable.", "r²SCAN+rVV10 puts Cu's and Ag's filled d levels too high, so such a compound's gap is typically 1 to 2 eV too narrow, and can close."], "values": {"mean_charges_e": {"K": 0.87, "Cu": 0.64, "Pd": 0.58, "Cl": -0.6}, "charges_of_unlike_sites_e": {"Cl1": -0.72, "Cl2": -0.54}, "mean_basin_volumes_Å3": {"K": 21.5, "Cu": 13.7, "Pd": 21.0, "Cl": 27.9}}, "structure": {"cell": {"a": 13.45, "b": 6.787, "c": 5.772, "beta": 100.42}, "sites": [["K", "4i", 0.2113, 0, 0.7031], ["Cu", "4i", 0.4736, 0, 0.2649], ["Pd", "2a", 0, 0, 0], ["Cl", "4i", 0.3086, 0, 0.2306], ["Cl", "8j", 0.0746, 0.2385, 0.2634]], "relaxed_in": "r²SCAN+rVV10", "starting_structure": "a calculated one from the Alexandria database"}, "ground_state": {"method": "r²SCAN+rVV10", "program": "our DFT code", "energy_above_hull_meV_per_atom": 33, "magnetic_order": "none"}, "run_times": {"this_property": ["Our DFT code, r²SCAN+rVV10 single point with Bader charges (11 atoms, 189 k-points): 12 s on 16 vCPUs (Intel Xeon)."]}}